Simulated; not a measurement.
{"formula": "Co2FeGe", "space_group": "Fm-3m", "property": "surface energy and work function", "of": {"face": "(1 0 0)", "terminations": ["FeGe, with 2 Co at 1.43 Å beneath it as cut", "2 Co, with FeGe at 1.43 Å beneath it as cut"]}, "method": {"name": "r²SCAN on a slab", "program": "dft", "known_error": "In our r²SCAN tests on four faces of Fe and Ni, work functions were 0.25 to 1.0 eV too low, and Fe's mean surface energy matched measurement; other magnets' are untested."}, "notes": ["The slab was started in the crystal's magnetic order, and no other was tried at the face.", "The surface stress is rough: in our test on one face of a metal, it went from 0.8 to 1.9 N/m with the mesh and the thickness.", "The moments are sizes, for each element's outermost atoms, however deep those lie. Each is within a sphere whose radius is about 0.4 of its atom's shortest bond, so a change in that bond at the face changes the value by that alone.", "The cut breaks 24.6 Co–Fe (2.47 Å), 24.6 Co–Ge (2.47 Å), 12.3 Co–Co (2.85 Å) and 12.3 Fe–Ge (2.85 Å) bonds per nm², for the two new faces together.", "The slab's two sides differ, so its energy and stress are their means, and any pair of numbers is in the order of the terminations.", "The slab is bare and stoichiometric. A learned potential (PET-OMat) chose its cut and starting positions, from which r²SCAN relaxed it, with its middle held. A reconstruction may have been missed, and no other thickness was tried.", "The remaining notes are on the crystal's structure and ground state.", "r²SCAN can give a metal moments that are too large, or that the real one lacks, and can choose the wrong order."], "structure": {"cell": {"a": 5.703}, "sites": [["Co", "8c", 0.25, 0.25, 0.25], ["Fe", "4a", 0, 0, 0], ["Ge", "4b", 0.5, 0.5, 0.5]], "relaxed_in": "r²SCAN", "starting_structure": "a calculated one from the Materials Project", "slab": {"atoms": 16, "thickness_A": 11.4, "surface_cell": {"a": 4.03, "b": 4.03, "gamma": 90.0}}}, "values": {"mean_surface_energy_J_per_m2": 2.52, "work_function_eV": [4.12, 4.17], "mean_tensile_surface_stress_averaged_over_directions_N_per_m": 3.6, "outer_atoms_move_out_from_slab_middle_A": [{"Fe": -0.05, "Ge": 0.08}, {"Co": -0.08}], "moment_within_spheres_of_topmost_atoms_μB": [{"Fe": 3.25, "Co": 1.64}, {"Fe": 2.92, "Co": 1.65}], "their_moment_within_spheres_in_the_crystal_μB": [{"Fe": 3.12, "Co": 1.54}, {"Fe": 3.12, "Co": 1.54}]}, "ground_state": {"method": "r²SCAN", "program": "dft", "energy_above_hull_meV_per_atom": 0, "magnetic_order": "ferromagnetic"}, "notes_on_the_results": {"notes": ["Another cut of this face gives 2.5 J/m²."]}, "run_times": {"this_property": ["The learned potential PET-OMat, first guess at the structure, which DFT may not use (4 atoms): 8 s on 4 vCPUs (AMD EPYC).", "The learned potential PET-OMat, screening and relaxations of candidate slabs, 3 runs (at most 96 atoms): from 18 s (1 face) to 76 s (7 faces) on 16 vCPUs, summing to 2.1 min.", "r²SCAN relaxation in a fixed cell, 6 runs (spin-polarised, cell with vacuum): from 71 s (16 atoms, 81 k-points, 4 steps) to 16 min (32 atoms, 54 k-points, 5 steps) on 16 vCPUs, summing to 41 min.", "r²SCAN single point, 8 runs (spin-polarised): from 52 s (16 atoms, 196 k-points, cell with vacuum) to 12 min (32 atoms, 112 k-points, cell with vacuum) on 16 vCPUs, summing to 34 min.", "r²SCAN single point, 3 runs (4 atoms, spin-polarised): from 1.9 min (3,920 k-points) to 5.4 min (4,620 k-points) on 4 vCPUs (AMD EPYC), summing to 9.2 min.", "Together these used 21 vCPU-hours.", "These runs were for 6 cuts of its faces together."]}}